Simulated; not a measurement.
{"formula": "ScNi2Al", "space_group": "P6_3/mmc", "property": "orbital make-up of the electronic states", "method": {"name": "r²SCAN, with Löwdin's projections of the states", "program": "our DFT code", "known_error": "In our tests on 61 crystals, our DFT code and VASP agreed within 0.05 eV on a centre and 1 point on a share nine times in ten, but another choice of orbitals often changes a share by 10 to 60% of itself, and typically moves a centre by 0.1 eV, or by 0.3 for an early metal's d and 0.7 for a metal's p."}, "notes": ["Our DFT code projects the states on free atoms' orbitals, made orthogonal by Löwdin's method, and our own script averages over energy, so counts and shares are approximate.", "A shell's centre is the mean energy of the middle 80% of its filled states, over all its element's atoms, and its marks are the means around their 10% and 90% points. Its count includes its share of the bonds, so a formally empty shell has one too.", "Energies are from the Fermi level, and states are counted down to −12 eV, or −17 for Sc 3d and Al 3p. A shell may have gaps between its marks, so its centre is a mean and needn't be a level. Weight in a distant band can pull a mark far out, and the centre too.", "Densities of states are of both spins, and are converged to about 5%, except beside narrow peaks and in dips. Those at the Fermi level are averaged over about 0.1 eV, so beside a steep edge they take in its tail.", "The rest of the states lies in shells that aren't named, such as most elements' outer s, or in no orbital, as between the atoms. Most metals' empty p shells aren't projected on, so their neighbours' counts and shares take in part of that weight.", "The d shell of Sc is wide enough to take in part of the neighbours' states, so its weight in the filled states and at the Fermi level can be too high."], "structure": {"cell": {"a": 4.248, "c": 7.253}, "sites": [["Sc", "2a", 0, 0, 0], ["Ni", "4f", "1/3", "2/3", 0.5924], ["Al", "2c", "1/3", "2/3", 0.25]], "relaxed_in": "r²SCAN", "starting_structure": "a calculated one from the Open Quantum Materials Database"}, "values": {"filled_shells": {"Sc 3d": {"electrons_per_atom": 2.0, "centre_eV": -2.32, "lower_mark_eV": -5.0, "upper_mark_eV": -0.4}, "Ni 3d": {"electrons_per_atom": 8.9, "centre_eV": -1.99, "lower_mark_eV": -3.2, "upper_mark_eV": -0.8}, "Al 3p": {"electrons_per_atom": 2.6, "centre_eV": -2.93, "lower_mark_eV": -5.3, "upper_mark_eV": -0.4}}, "states_at_the_fermi_level_per_eV_per_atom": 0.77, "mean_states_per_eV_per_atom_in_ranges_from_the_fermi_level": {"−1.5 to 0 eV": 1.28, "−0.3 to 0 eV": 0.79, "0 to 0.3 eV": 0.54, "0 to 1.5 eV": 0.41}, "shares_at_the_fermi_level_percent": {"Ni 3d": 44, "Sc 3d": 24, "Al 3p": 21, "the rest": 11}, "states_at_the_fermi_level_per_eV_per_atom_of_its_element": {"Sc 3d": 0.73, "Ni 3d": 0.69, "Al 3p": 0.66}}, "ground_state": {"method": "r²SCAN", "program": "our DFT code", "energy_above_hull_meV_per_atom": 80, "magnetic_order": "none"}, "notes_on_the_results": {"notes": ["Within 1.5 eV of the Fermi level the density of states, per eV and atom and averaged over about 0.1 eV, is highest (2.75) at −1.35 eV. It stays above half of that from −1.53 to −1.18 eV, which reaches beyond those 1.5 eV. Within 1.5 eV of the Fermi level it is lowest (0.23) at +0.60 eV.", "The remaining notes are on the crystal's structure and ground state.", "The crystal lies 80 meV per atom above another structure of this formula, one from the Materials Project in space group Fm-3m."]}, "run_times": {"this_property": ["Our DFT code, r²SCAN single point with density of states (8 atoms, 500 k-points, 2,916-point k-mesh for the density of states): 53 s on 4 vCPUs (Intel Xeon)."]}}